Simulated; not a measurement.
{"formula": "PdBr2", "space_group": "C2/c", "property": "orbital make-up of the electronic states", "method": {"name": "r²SCAN+rVV10, with Löwdin's projections of the states", "program": "our DFT code", "known_error": "In our tests on 61 crystals, our DFT code and VASP agreed within 0.05 eV on a centre and 1 point on a share nine times in ten, but another choice of orbitals often changes a share by 10 to 60% of itself, and typically moves a centre by 0.1 eV, or by 0.3 for an early metal's d and 0.7 for a metal's p."}, "notes": ["Our DFT code projects the states on free atoms' orbitals, made orthogonal by Löwdin's method, and our own script averages over energy, so counts and shares are approximate.", "A shell's centre is the mean energy of the middle 80% of its filled states, over all its element's atoms, and its marks are the means around their 10% and 90% points. Its count includes its share of the bonds, so a formally empty shell has one too.", "Energies are from the valence-band top, and states are counted down to −12 eV, or −17 for Br 4p. A shell may have gaps between its marks, so its centre is a mean and needn't be a level. Weight in a distant band can pull a mark far out, and the centre too.", "The shares of the highest filled and the lowest empty state are means over any states that are degenerate with them. Those within 0.3 eV can differ, since a flatter band nearby can outweigh that state.", "The rest of the states lies in shells that aren't named, such as most elements' outer s, or in no orbital, as between the atoms. Most metals' empty p shells aren't projected on, so their neighbours' counts and shares take in part of that weight.", "These states are calculated without spin–orbit coupling, which would split Br 4p.", "The remaining notes are on the crystal's structure and ground state.", "A real form can lie above another if it is made at high pressure or temperature. DFT can also misrank two forms, as r²SCAN puts rutile above anatase, and hcp Co above bcc."], "caution": "The crystal's structure or ground state is in some doubt; see the notes after the results.", "values": {"filled_shells": {"Pd 4d": {"electrons_per_atom": 8.9, "centre_eV": -2.01, "lower_mark_eV": -4.7, "upper_mark_eV": -0.5}, "Br 4p": {"electrons_per_atom": 5.2, "centre_eV": -2.94, "lower_mark_eV": -5.0, "upper_mark_eV": -0.7}}, "shares_within_0.3_eV_of_the_valence_band_top_percent": {"Pd 4d": 57, "Br 4p": 39, "the rest": 3}, "shares_within_0.3_eV_of_the_conduction_band_bottom_percent": {"Br 4p": 50, "Pd 4d": 45, "the rest": 5}, "shares_of_the_highest_filled_state_percent": {"Br 4p": 57, "Pd 4d": 41, "the rest": 2}, "shares_of_the_lowest_empty_state_percent": {"Pd 4d": 48, "Br 4p": 47, "the rest": 6}}, "structure": {"cell": {"a": 12.845, "b": 3.918, "c": 6.519, "beta": 101.43}, "sites": [["Pd", "4a", 0, 0, 0], ["Br", "8f", 0.1327, 0.188, 0.3019]], "relaxed_in": "r²SCAN+rVV10", "starting_structure": "a measured one from the Crystallography Open Database"}, "ground_state": {"method": "r²SCAN+rVV10", "program": "our DFT code", "energy_above_hull_meV_per_atom": 21, "magnetic_order": "none"}, "notes_on_the_results": {"notes": ["The remaining notes are on the crystal's structure and ground state.", "The crystal lies 21 meV per atom above another structure of this formula, one built by analogy with a form of PdI₂, in space group P2_1/c.", "In our tests on compounds of Rh, Ir, Pd, Pt or Au with oxygen or a halogen, so narrow a gap in r²SCAN+rVV10 was typically 45 to 65% narrower than HSE06's, which may itself be too wide."]}, "run_times": {"this_property": ["Our DFT code, r²SCAN+rVV10 single point with density of states (6 atoms, 320 k-points, 2,025-point k-mesh for the density of states): 16 s on 16 vCPUs (AMD EPYC)."]}}